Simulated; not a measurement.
{"material": "amorphous SiO₂/largely crystalline HfO₂ with an oxide layer of 75% Ce and 25% Tc", "family": "dipole layers between amorphous silica and largely crystalline hafnia", "design": {"dopant": "Ce", "codopant": "Tc", "share": 25}, "added_cations_1e14_per_cm2": {"Ce": 5.44, "Tc": 1.81}, "method": "Learned potentials made this structure. NEP89 quenched the two films, and PET-MAD relaxed them, and then, with every mass set to 25 u, melted the middle of the stack at 5000 K, held it at 3200 K for 4.5 ps, cooled it to 1400 K in 9 ps and then to 100 K, and relaxed it. r²SCAN at 500 eV (PAW, Γ point, dipole correction) then relaxed it for up to 12 steps, towards 0.12 eV/Å. Atoms tagged 0 stayed where the potentials put them, and those tagged 2 moved as one body. The undoped stacks' and crystalline oxides' values were calculated beforehand in the DFT code, with the same PAW files. A threshold shift is the vacuum step of a blank, which is the same stack with a layer of HfO₂, less this stack's. In trials with Tc alone, no chain of bonds joined the silica to the hafnia in 8 of 11 cells. The shift of such a cell is that of two separate faces with the oxide between them, and not of a bonded gate stack.", "check_against_measurements": "This method missed its check: for six elements, differences between mean shifts were 0.32 V off, where 0.25 was allowed and predicting no change gives 0.44. That supports a large change's direction, and not its size. The other quantities are unchecked. No measured shift was compared for Ce. No measured shift was compared for Tc.", "limits": "There is no silicon channel, gate metal or fixed charge, and the layer was put at the interface by hand. The potentials have no explicit long-range electrostatics. PET-MAD's energies favour large dipoles more than r²SCAN's do, so it probably exaggerates differences between layers. The slab's free faces can set its gap. The melt's height is fixed by an assumed volume for each oxide, which the added thickness mostly repeats.", "note": "This is one small glass. Its step scatters from glass to glass by 0.6 to 1.2 V, depending on the layer, so only the mean of many is a prediction. A state's shares are as the DFT code divides it among the atoms, and another division would give other shares.", "zero_of_the_shifts": "The blank only adds HfO₂ to HfO₂, which should shift nothing, yet its vacuum step lies 0.26 ± 0.05 V from that of the stack with no layer, for an unknown cause. So the zero of these shifts is unsure by about that much, and those from the blank were mostly more negative than the measured ones.", "threshold_shift_of_all_cells_V": {"mean": -0.52, "standard_error": 0.061, "cells": 114, "mean_from_the_stack_with_no_layer": -0.253}, "r2SCAN": {"vacuum_step_hafnia_less_silica_eV": 0.772, "slab_gap_eV": 1.05, "highest_filled_state_shares": {"Si": 0.0, "O": 0.95, "Hf": 0.04, "Tc": 0.0, "Ce": 0.0}, "lowest_empty_state_shares": {"Si": 0.0, "O": 0.04, "Hf": 0.0, "Tc": 0.01, "Ce": 0.94}, "threshold_shift_V": -1.169, "largest_force_left_eV_per_angstrom": 0.07, "dopants": {"Ce": {"effective_coordination_number": 5.0, "oxygen_bond_angstrom": 2.245, "share_of_its_oxygens_on_Si": 0.19, "share_of_its_oxygens_on_Hf": 0.65}, "Tc": {"effective_coordination_number": 4.82, "oxygen_bond_angstrom": 1.806, "share_of_its_oxygens_on_Si": 0.0, "share_of_its_oxygens_on_Hf": 0.55}}, "Si_O_Si_bridges": 44, "oxygens_on_one_Si": 8, "O_O_bonds": 0}, "structure_from_the_learned_potentials": {"cell_angstrom": [10.5, 10.5, 31.0], "elements": "Si O O Si Si Si Si O O Si Si O Si O O O O O O Si O O Si O O O O Si O Si O Si O O O O O O Si O O O Si O Si O Si Si O Si O Si Si O O Si O O O O O O O Si O Si O O O O O O O O O O Hf O O O O O O Hf Hf O Hf Hf Hf Hf O Hf O O Hf Hf Hf O O O O O O Hf Hf O O O O O O O Hf O O Hf O O O O O Hf O Hf O O O O O O O Hf O Hf O Hf Hf O O O Hf O Hf Hf Tc O O O O Ce O O O O Tc Ce Ce O O O O O O O O Ce O O Ce O Ce", "tags": "111001111100101010001101100110101000101010111000011100101001101101110101111211211211111112111211211121221121112122111221211122121221121121112211111111111111111111111111111", "positions_angstrom": [[0.95, 0.358, 12.45], [4.244, 4.144, 10.818], [3.545, 7.947, 11.866], [3.596, 3.694, 6.578], [5.059, 10.08, 8.398], [7.857, 4.608, 12.034], [4.842, 2.879, 15.014], [7.918, 0.296, 11.767], [0.365, 1.863, 12.629], [2.678, 6.591, 12.067], [6.963, 6.134, 8.165], [6.933, 4.547, 8.456], [9.063, 9.976, 10.998], [4.485, 0.013, 5.187], [6.299, 4.534, 12.492], [4.47, 0.942, 7.701], [1.979, 0.196, 11.21], [0.477, 1.61, 7.845], [4.698, 9.013, 7.25], [1.615, 8.083, 7.036], [3.719, 5.513, 12.84], [10.332, 5.839, 9.3], [4.222, 6.594, 6.531], [0.376, 4.204, 11.411], [8.034, 3.765, 10.656], [10.227, 4.294, 7.187], [6.672, 10.283, 8.564], [4.731, 8.902, 12.448], [4.462, 3.034, 13.383], [5.058, 1.201, 6.184], [1.013, 4.057, 13.964], [3.952, 9.093, 5.786], [9.847, 0.02, 9.665], [4.401, 7.62, 5.25], [2.312, 8.982, 5.827], [0.42, 6.954, 6.964], [4.615, 6.797, 15.379], [8.428, 6.353, 7.463], [4.344, 3.091, 9.579], [5.656, 6.439, 7.273], [10.254, 9.783, 12.152], [4.059, 3.789, 8.125], [3.497, 0.365, 10.711], [3.457, 1.834, 10.062], [7.247, 3.26, 9.353], [4.502, 2.638, 5.734], [7.608, 0.792, 7.665], [0.862, 3.185, 7.662], [8.03, 2.126, 8.537], [7.33, 7.465, 11.016], [1.528, 6.815, 13.179], [0.941, 4.964, 10.129], [9.959, 5.845, 7.703], [2.048, 3.235, 6.562], [8.528, 8.481, 10.684], [10.395, 0.1, 8.098], [6.768, 6.945, 9.573], [1.39, 3.783, 9.088], [3.802, 5.15, 5.929], [4.071, 9.789, 9.622], [4.515, 10.473, 11.922], [8.996, 0.065, 7.236], [5.354, 5.45, 17.665], [4.713, 4.269, 12.365], [0.916, 9.347, 7.837], [0.038, 3.474, 12.819], [5.853, 2.535, 9.691], [6.156, 8.236, 11.908], [6.688, 1.162, 6.349], [2.102, 5.992, 10.668], [2.917, 7.122, 7.445], [8.036, 6.219, 11.812], [3.541, 7.794, 22.293], [2.565, 3.698, 18.509], [1.146, 0.567, 21.392], [6.789, 0.238, 25.813], [8.09, 3.052, 19.541], [0.884, 4.813, 16.858], [8.718, 6.015, 24.173], [4.459, 3.214, 21.25], [7.937, 7.517, 19.529], [9.983, 3.974, 23.431], [9.595, 6.533, 17.885], [10.147, 0.476, 19.708], [7.911, 2.241, 16.345], [6.687, 2.306, 18.198], [3.152, 0.007, 15.07], [6.59, 6.57, 20.759], [0.208, 2.318, 22.42], [5.316, 5.815, 24.682], [9.093, 7.407, 22.025], [5.623, 2.239, 22.729], [3.506, 7.26, 17.68], [3.629, 9.406, 24.641], [6.952, 10.218, 20.983], [10.369, 5.913, 22.898], [7.655, 7.593, 23.466], [7.988, 4.396, 17.28], [9.963, 3.949, 18.77], [4.913, 6.91, 19.946], [6.701, 4.816, 25.656], [1.411, 1.014, 18.84], [0.421, 7.516, 23.936], [5.549, 9.857, 24.622], [2.996, 7.384, 20.473], [6.665, 8.403, 21.83], [7.462, 2.681, 23.723], [6.329, 6.059, 22.804], [9.076, 9.892, 21.133], [6.97, 4.607, 20.104], [2.041, 2.478, 23.557], [2.956, 5.32, 20.661], [2.793, 0.55, 23.385], [6.114, 7.885, 24.793], [4.149, 1.539, 18.61], [9.958, 7.449, 20.101], [1.429, 3.411, 21.19], [6.434, 0.27, 23.005], [4.674, 4.102, 23.659], [2.654, 9.084, 19.367], [3.562, 6.546, 25.184], [2.95, 4.104, 22.476], [6.393, 3.132, 15.357], [3.091, 0.416, 19.959], [8.597, 9.272, 24.084], [9.941, 0.806, 23.528], [7.575, 10.256, 18.99], [8.953, 2.402, 25.762], [10.32, 8.922, 16.32], [1.889, 5.641, 23.15], [4.509, 1.292, 24.209], [1.178, 4.709, 19.617], [6.84, 1.835, 20.981], [8.231, 0.93, 24.643], [9.424, 5.928, 15.321], [10.289, 9.27, 22.79], [8.355, 4.057, 24.857], [10.246, 5.545, 20.872], [3.874, 0.738, 21.777], [9.469, 2.159, 20.775], [2.512, 7.674, 23.94], [1.507, 9.605, 23.689], [5.779, 0.362, 18.087], [1.512, 8.341, 17.575], [5.133, 7.047, 16.982], [9.682, 3.23, 16.025], [4.721, 9.238, 14.029], [1.552, 7.199, 15.827], [2.743, 9.607, 16.683], [8.168, 8.72, 17.427], [8.958, 3.936, 13.03], [0.931, 8.099, 21.347], [8.431, 1.386, 14.532], [1.62, 10.119, 13.745], [9.539, 5.102, 16.825], [4.582, 3.777, 19.186], [7.239, 10.48, 13.899], [10.328, 9.068, 18.804], [9.337, 1.536, 18.081], [7.168, 0.238, 16.439], [5.527, 8.862, 17.424], [1.924, 1.515, 15.626], [4.658, 1.29, 15.368], [5.207, 10.125, 19.891], [1.318, 6.763, 19.094], [0.953, 2.391, 17.148], [3.798, 3.9, 15.731], [8.448, 8.804, 14.345], [10.498, 8.213, 14.371], [6.999, 7.11, 16.684], [2.33, 5.35, 15.027]]}, "structure_after_r2SCAN": {"cell_angstrom": [10.5, 10.5, 31.0], "elements": "Si O O Si Si Si Si O O Si Si O Si O O O O O O Si O O Si O O O O Si O Si O Si O O O O O O Si O O O Si O Si O Si Si O Si O Si Si O O Si O O O O O O O Si O Si O O O O O O O O O O Hf O O O O O O Hf Hf O Hf Hf Hf Hf O Hf O O Hf Hf Hf O O O O O O Hf Hf O O O O O O O Hf O O Hf O O O O O Hf O Hf O O O O O O O Hf O Hf O Hf Hf O O O Hf O Hf Hf Tc O O O O Ce O O O O Tc Ce Ce O O O O O O O O Ce O O Ce O Ce", "tags": "111001111100101010001101100110101000101010111000011100101001101101110101111211211211111112111211211121221121112122111221211122121221121121112211111111111111111111111111111", "positions_angstrom": [[0.93, 0.362, 12.401], [4.319, 4.197, 10.742], [3.585, 7.923, 11.727], [3.596, 3.694, 6.578], [5.059, 10.08, 8.398], [7.894, 4.63, 12.021], [4.916, 2.808, 14.851], [7.86, 0.327, 11.658], [0.394, 1.881, 12.581], [2.711, 6.579, 11.965], [6.963, 6.134, 8.165], [6.933, 4.547, 8.456], [9.03, 10.003, 10.949], [4.485, 0.013, 5.187], [6.332, 4.601, 12.472], [4.47, 0.942, 7.701], [1.956, 0.189, 11.156], [0.477, 1.61, 7.845], [4.698, 9.013, 7.25], [1.615, 8.083, 7.036], [3.742, 5.513, 12.756], [10.323, 5.848, 9.297], [4.222, 6.594, 6.531], [0.382, 4.24, 11.388], [8.038, 3.763, 10.653], [10.227, 4.294, 7.187], [6.672, 10.283, 8.564], [4.74, 8.865, 12.372], [4.509, 3.004, 13.235], [5.058, 1.201, 6.184], [1.103, 4.076, 13.889], [3.952, 9.093, 5.786], [9.852, 0.045, 9.651], [4.401, 7.62, 5.25], [2.312, 8.982, 5.827], [0.42, 6.954, 6.964], [4.756, 6.619, 15.142], [8.428, 6.353, 7.463], [4.366, 3.088, 9.563], [5.656, 6.439, 7.273], [10.196, 9.827, 12.12], [4.059, 3.789, 8.125], [3.483, 0.372, 10.698], [3.464, 1.858, 10.086], [7.249, 3.259, 9.352], [4.502, 2.638, 5.734], [7.608, 0.792, 7.665], [0.862, 3.185, 7.662], [8.03, 2.126, 8.537], [7.363, 7.469, 10.986], [1.547, 6.811, 13.045], [0.946, 4.976, 10.1], [9.959, 5.845, 7.703], [2.048, 3.235, 6.562], [8.545, 8.493, 10.635], [10.395, 0.1, 8.098], [6.769, 6.942, 9.567], [1.39, 3.783, 9.088], [3.802, 5.15, 5.929], [4.058, 9.8, 9.609], [4.491, 10.462, 11.915], [8.996, 0.065, 7.236], [5.305, 5.362, 17.5], [4.762, 4.292, 12.293], [0.916, 9.347, 7.837], [0.078, 3.492, 12.792], [5.864, 2.508, 9.675], [6.188, 8.246, 11.861], [6.688, 1.162, 6.349], [2.143, 5.985, 10.566], [2.917, 7.122, 7.445], [8.096, 6.239, 11.78], [3.624, 7.773, 22.042], [2.634, 3.624, 18.282], [1.17, 0.556, 21.088], [6.83, 0.217, 25.539], [8.112, 3.021, 19.295], [1.02, 4.825, 16.649], [8.76, 5.993, 23.899], [4.472, 3.148, 20.987], [7.983, 7.494, 19.256], [10.024, 3.953, 23.158], [9.655, 6.43, 17.765], [10.172, 0.47, 19.472], [8.027, 2.202, 16.191], [6.66, 2.252, 17.972], [3.205, -0.045, 14.878], [6.617, 6.553, 20.487], [0.243, 2.315, 22.168], [5.357, 5.793, 24.409], [9.133, 7.372, 21.749], [5.666, 2.23, 22.482], [3.544, 7.274, 17.332], [3.67, 9.385, 24.367], [6.972, 10.192, 20.723], [10.41, 5.894, 22.636], [7.696, 7.571, 23.193], [8.067, 4.254, 17.196], [10.13, 3.881, 18.474], [4.98, 6.988, 19.637], [6.742, 4.795, 25.383], [1.42, 0.956, 18.543], [0.462, 7.494, 23.663], [5.59, 9.836, 24.349], [3.07, 7.353, 20.242], [6.716, 8.379, 21.548], [7.504, 2.66, 23.45], [6.371, 6.031, 22.505], [9.093, 9.886, 20.871], [6.981, 4.575, 19.843], [2.082, 2.456, 23.284], [3.045, 5.305, 20.416], [2.834, 0.528, 23.112], [6.155, 7.864, 24.519], [4.135, 1.469, 18.31], [10.009, 7.415, 19.855], [1.494, 3.379, 20.926], [6.475, 0.249, 22.732], [4.716, 4.08, 23.386], [2.698, 9.051, 19.136], [3.603, 6.525, 24.911], [2.992, 4.077, 22.228], [6.488, 3.017, 15.132], [3.088, 0.38, 19.703], [8.638, 9.251, 23.81], [9.982, 0.785, 23.254], [7.588, 10.19, 18.71], [8.994, 2.38, 25.488], [10.333, 8.924, 16.144], [1.93, 5.619, 22.877], [4.55, 1.271, 23.936], [1.287, 4.701, 19.384], [6.871, 1.823, 20.689], [8.272, 0.909, 24.37], [9.48, 5.925, 15.23], [10.326, 9.251, 22.541], [8.396, 4.036, 24.584], [10.312, 5.508, 20.591], [3.902, 0.663, 21.503], [9.509, 2.167, 20.516], [2.553, 7.652, 23.667], [1.548, 9.583, 23.415], [5.772, 0.294, 17.809], [1.56, 8.36, 17.39], [5.198, 6.951, 16.759], [9.791, 3.241, 15.814], [4.679, 9.134, 13.954], [1.582, 7.248, 15.616], [2.754, 9.69, 16.533], [8.192, 8.68, 17.203], [8.997, 3.959, 13.016], [0.979, 8.072, 21.095], [8.616, 1.314, 14.412], [1.602, 10.056, 13.649], [9.624, 5.007, 16.69], [4.69, 3.618, 18.897], [7.262, 10.515, 13.826], [10.367, 9.047, 18.58], [9.306, 1.539, 17.855], [7.215, 0.222, 16.194], [5.598, 8.828, 17.086], [2.042, 1.565, 15.306], [4.742, 1.209, 15.178], [5.233, 10.1, 19.612], [1.411, 6.753, 18.84], [1.129, 2.383, 16.892], [3.89, 3.813, 15.612], [8.423, 8.752, 14.262], [10.477, 8.16, 14.222], [7.046, 6.975, 16.542], [2.441, 5.379, 14.954]]}, "run_times": ["melt and quench of 2 cells with the learned potential PET-MAD, 64 runs (171 atoms): 2,659 to 7,281 s each on 4 vCPUs (AMD EPYC, Intel Xeon).", "r²SCAN relaxation, 127 runs (171 atoms): 703 to 15,956 s each on 16 vCPUs (AMD EPYC, Intel Xeon).", "HSE06 single point, 4 runs (171 atoms): 905 to 3,491 s each on 16 vCPUs (AMD EPYC, Intel Xeon).", "r²SCAN relaxation, with no result as it passed its time limit: 21,604 s on 16 vCPUs (AMD EPYC)."]}